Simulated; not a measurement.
{"formula": "Co2Si", "space_group": "Pbcm", "property": "orbital make-up of the electronic states", "method": {"name": "r²SCAN, with Löwdin's projections of the states", "program": "our DFT code", "known_error": "In our tests on 61 crystals, our DFT code and VASP agreed within 0.05 eV on a centre and 1 point on a share nine times in ten, but another choice of orbitals often changes a share by 10 to 60% of itself, and typically moves a centre by 0.1 eV, or by 0.3 for an early metal's d and 0.7 for a metal's p."}, "notes": ["Our DFT code projects the states on free atoms' orbitals, made orthogonal by Löwdin's method, and our own script averages over energy, so counts and shares are approximate.", "A shell's centre is the mean energy of the middle 80% of its filled states, over all its element's atoms, and its marks are the means around their 10% and 90% points. Its count includes its share of the bonds, so a formally empty shell has one too.", "Energies are from the Fermi level, and states are counted down to −12 eV, or −17 for Si 3p. A shell may have gaps between its marks, so its centre is a mean and needn't be a level. Weight in a distant band can pull a mark far out, and the centre too.", "Densities of states are of both spins, and are converged to about 5%, except beside narrow peaks and in dips. Those at the Fermi level are averaged over about 0.1 eV, so beside a steep edge they take in its tail.", "The rest of the states lies in shells that aren't named, such as most elements' outer s, or in no orbital, as between the atoms. Most metals' empty p shells aren't projected on, so their neighbours' counts and shares take in part of that weight.", "The remaining notes are on the crystal's structure and ground state.", "r²SCAN puts the magnetic metals Cr, Fe and Co too low in energy beside many of their compounds, so one that has been made can seem unstable, most of all where that element is among its competing phases.", "r²SCAN can give a metal moments that are too large, or that the real one lacks, and can choose the wrong order."], "caution": "The crystal's structure or ground state is in some doubt; see the notes after the results.", "structure": {"cell": {"a": 4.224, "b": 6.617, "c": 4.674}, "sites": [["Co", "4c", 0.1842, 0.25, 0], ["Co", "4d", 0.3343, 0.6003, 0.25], ["Si", "4d", 0.1878, 0.9401, 0.25]], "relaxed_in": "r²SCAN", "starting_structure": "a calculated one from the Alexandria database"}, "values": {"filled_shells": {"Co 3d": {"electrons_per_atom": 7.9, "centre_eV": -2.61, "lower_mark_eV": -5.0, "upper_mark_eV": -0.9}, "Si 3p": {"electrons_per_atom": 3.1, "centre_eV": -5.06, "lower_mark_eV": -8.2, "upper_mark_eV": -2.1}}, "states_at_the_fermi_level_per_eV_per_atom": 0.43, "mean_states_per_eV_per_atom_in_ranges_from_the_fermi_level": {"−1.5 to 0 eV": 0.91, "−0.3 to 0 eV": 0.33, "0 to 0.3 eV": 0.72, "0 to 1.5 eV": 0.66}, "shares_at_the_fermi_level_percent": {"Co 3d": 81, "Si 3p": 10, "the rest": 9}, "states_at_the_fermi_level_per_eV_per_atom_of_its_element": {"Co 3d": 0.52, "Si 3p": 0.13}}, "ground_state": {"method": "r²SCAN", "program": "our DFT code", "energy_above_hull_meV_per_atom": 73, "magnetic_order": "antiferromagnetic"}, "notes_on_the_results": {"notes": ["Within 1.5 eV of the Fermi level the density of states, per eV and atom and averaged over about 0.1 eV, is highest (1.74) at −1.15 eV. Within 1.5 eV of the Fermi level it is lowest (0.19) at the upper end of that range.", "The remaining notes are on the crystal's structure and ground state.", "The crystal's relaxation began in space group P6_3/mmc with 6 atoms in the primitive cell, and didn't keep that symmetry.", "Another structure of this formula, a measured one (COD 9009209) in space group Pnma, lies 69 meV per atom below the crystal.", "Against the structure on which the magnetic orders were first compared, the lowest one's relaxation strains the crystal by up to 5.3% and shifts atoms by up to 0.36 Å."]}, "run_times": {"this_property": ["Our DFT code, r²SCAN single point with density of states (24 atoms, 240 k-points, 1,120-point k-mesh for the density of states, spin-polarised): 1.8 min on 16 vCPUs (AMD EPYC)."]}}